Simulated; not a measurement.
{"formula": "BiMgTeO6", "space_group": "P-31c", "property": "Seebeck coefficient against doping and temperature", "of": {"carriers": "holes"}, "method": {"name": "Boltzmann equation at a constant relaxation time, on r²SCAN's bands with spin–orbit coupling", "program": "The DFT code and BoltzTraP2 26.3.1", "known_error": "In our tests on six undoped semimetals at 300 K, it had the wrong sign in four, and missed the measured coefficients by 9 to 177 μV/K. In later tests with the DFT code on ScAs and WSi₂, whose bands overlap by over 1 eV, it had the right signs, and missed their small coefficients by up to 7 μV/K. Our only test on a doped crystal whose bands overlap by over 0.1 eV in r²SCAN was Cu₃SbSe₄, which is really a semiconductor, and there it missed measured coefficients by up to 340 μV/K."}, "notes": ["BoltzTraP2 interpolated the bands from 684 k-points that symmetry leaves distinct, and misses further points near the edges by about 9 meV.", "Each mass is that of one parabolic band with as many holes and the same conductivity or Seebeck coefficient. Those are of the holes alone, and count the undoped crystal's own among them.", "The values without an axis are for grains of all orientations side by side.", "While one sign of carrier conducts, the coefficient depends on how the relaxation time changes with energy, and not on its length. The second set of values has scattering in proportion to the density of states, which in doped crystals missed measurements by more, nearly always falling short, and sometimes had the wrong sign. Among undoped semimetals it had the measured sign in CoSi, NbP, NbAs, TaAs and ScAs, but on r²SCAN's bands not in Fe₂VAl.", "Doping only moves the Fermi level in the static crystal's bands, which is crude at 10²¹ per cm³. Phonon drag and polarons are left out, and whether the crystal can be so doped or so heated isn't calculated.", "The remaining notes are on the crystal's structure and ground state.", "By the formula's charges, its Bi or Te has a partly filled s shell, so in the real crystal those ions may split into two valences and open a gap. In our tests BaBiO₃, SrBiO₃ and BiO₂ were metals with one Bi site, but had gaps in lower forms with two."], "caution": "Some of these results are doubtful; see the notes after them.", "values": {"net_doping_per_cm3": [1e+18, 1e+19, 1e+20, 1e+21], "seebeck_coefficient_microvolt_per_K": {"300 K": [4, 4, 7, 25], "600 K": [6, 7, 8, 16], "900 K": [11, 11, 11, 12]}, "seebeck_coefficient_with_scattering_by_density_of_states_microvolt_per_K": {"300 K": [2, 2, 6, 28], "600 K": [12, 12, 14, 28], "900 K": [25, 25, 26, 34]}, "seebeck_coefficient_by_axis_microvolt_per_K": {"a": {"300 K": [-3, -3, 1, 29], "600 K": [4, 4, 5, 17], "900 K": [10, 10, 10, 12]}, "c": {"300 K": [11, 11, 13, 20], "600 K": [10, 10, 11, 16], "900 K": [13, 13, 13, 12]}}, "conductivity_over_relaxation_time_1e18_per_ohm_m_s": {"300 K": [98, 98, 98, 110], "600 K": [110, 110, 110, 120], "900 K": [120, 120, 120, 120]}, "conductivity_over_relaxation_time_by_axis_1e18_per_ohm_m_s": {"a": {"300 K": [77, 77, 77, 88], "600 K": [92, 92, 92, 96], "900 K": [96, 96, 97, 99]}, "c": {"300 K": [140, 140, 140, 160], "600 K": [150, 150, 150, 160], "900 K": [160, 160, 160, 160]}}, "undoped_seebeck_coefficient_microvolt_per_K": {"300 K": 3, "600 K": 6, "900 K": 11}, "undoped_seebeck_coefficient_with_scattering_by_density_of_states_microvolt_per_K": {"300 K": 2, "600 K": 12, "900 K": 25}, "undoped_seebeck_coefficient_by_axis_microvolt_per_K": {"a": {"300 K": -3, "600 K": 4, "900 K": 10}, "c": {"300 K": 11, "600 K": 10, "900 K": 13}}, "undoped_conductivity_over_relaxation_time_1e18_per_ohm_m_s": {"300 K": 98, "600 K": 110, "900 K": 120}, "undoped_conductivity_over_relaxation_time_by_axis_1e18_per_ohm_m_s": {"a": {"300 K": 77, "600 K": 92, "900 K": 96}, "c": {"300 K": 140, "600 K": 150, "900 K": 160}}, "undoped_carriers_of_each_sign_per_cm3": {"300 K": 5e+20, "600 K": 8e+20, "900 K": 1.1e+21}, "fermi_level_below_the_valence_band_top_eV": {"300 K": [0.05, 0.05, 0.05, 0.1], "600 K": [0.05, 0.05, 0.05, 0.1], "900 K": [0.05, 0.05, 0.06, 0.1]}, "conductivity_mass_in_electron_masses": {"300 K": [0.32, 0.32, 0.32, 0.38], "600 K": [0.43, 0.43, 0.43, 0.49], "900 K": [0.55, 0.55, 0.55, 0.6]}, "seebeck_mass_in_electron_masses": {"300 K": [3.0, 3.0, 3.0, 2.6], "600 K": [2.3, 2.3, 2.3, 2.0], "900 K": [1.8, 1.8, 1.8, 1.6]}, "highest_power_factor_over_relaxation_time_1e10_W_per_m_K2_s": {"300 K": 7.0, "600 K": 3.2, "900 K": 1.7}, "doping_at_that_power_factor_per_cm3": {"300 K": 1e+21, "600 K": 1e+21, "900 K": 8e+20}, "seebeck_coefficient_at_that_power_factor_microvolt_per_K": {"300 K": 25, "600 K": 16, "900 K": 12}, "overlap_of_these_bands_eV": 0.29}, "structure": {"cell": {"a": 5.231, "c": 9.376}, "sites": [["Bi", "2b", 0, 0, 0], ["Mg", "2c", "1/3", "2/3", 0.25], ["Te", "2d", "2/3", "1/3", 0.25], ["O", "12i", 0.0186, 0.3667, 0.6368]], "relaxed_in": "r²SCAN", "starting_structure": "a calculated one from the Alexandria database"}, "ground_state": {"method": "r²SCAN", "program": "dft", "energy_above_hull_meV_per_atom": 57, "magnetic_order": "none"}, "notes_on_the_results": {"notes": ["The undoped crystal's own electrons and holes change the coefficient by 10 μV/K or more up to 10²¹ per cm³ at 300 K, up to 10²¹ at 600 K and up to 10²¹ at 900 K, and the second set's often at heavier doping and lower temperature too. Those values hang on the overlap, and on giving electrons and holes the same relaxation time. r²SCAN can close a real gap. HSE06 gives these bands no gap.", "The bands have an overlap of 0.29 eV, against an overlap of 0.30 eV without spin–orbit coupling. A narrow gap or an overlap can change much with the method, and these results with it.", "Within 0.3 eV of their top, the valence bands have maxima at a point near k = (0.5, −0.11, 0.19) (6 valleys) and at a point near k = (0.3, 0, 0.5) (6 valleys, 0.03 eV lower). Here k is in the reciprocal axes of the conventional cell. Valleys with a barrier of under 15 meV between them count as one.", "If the real crystal has a gap, even HSE06 may leave it too narrow or closed, since the structure was relaxed without one, which can move the bonds that set it.", "The undoped values hang on the overlap, and the coefficient above all on the assumption that electrons and holes have the same relaxation time.", "The highest power factor is sought among the dopings of 10¹⁷ to 10²¹ per cm³ that give the coefficient the carriers' own sign, and leave the Fermi level within 0.5 eV of the overlap. At 300 and 600 K it is still rising at one of those limits. At 300, 600 and 900 K its coefficient is under 100 μV/K in size, so the carriers' own conduction of heat would leave a poor thermoelectric."]}, "run_times": {"this_property": ["r²SCAN+SOC single point with band energies, 5 runs (18 atoms, 320 k-points): from 20 s (bands at 28 k-points) to 1.9 min (bands at 261 k-points) on 16 vCPUs, summing to 6.2 min.", "BoltzTraP2, band interpolation and Boltzmann transport (18 atoms, 8 bands, 684 irreducible k-points): 23 s on 4 vCPUs (AMD EPYC).", "BoltzTraP2, band interpolation and search for valleys (18 atoms, 8 bands, 684 irreducible k-points): 18 s on 4 vCPUs (AMD EPYC).", "Together these used 1.7 vCPU-hours."]}}